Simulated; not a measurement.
{"material": "amorphous SiO₂/largely crystalline HfO₂ with an oxide layer of 75% Ge and 25% Th", "family": "dipole layers between amorphous silica and largely crystalline hafnia", "design": {"dopant": "Ge", "codopant": "Th", "share": 25}, "added_cations_1e14_per_cm2": {"Ge": 5.44, "Th": 1.81}, "method": "Learned potentials made this structure. NEP89 quenched the two films, and PET-MAD relaxed them, and then, with every mass set to 25 u, melted the middle of the stack at 5000 K, held it at 3200 K for 4.5 ps, cooled it to 1400 K in 9 ps and then to 100 K, and relaxed it. r²SCAN at 500 eV (PAW, Γ point, dipole correction) then relaxed it for up to 12 steps, towards 0.12 eV/Å. Atoms tagged 0 stayed where the potentials put them, and those tagged 2 moved as one body. The undoped stacks' and crystalline oxides' values were calculated beforehand in the DFT code, with the same PAW files. A threshold shift is the vacuum step of a blank, which is the same stack with a layer of HfO₂, less this stack's.", "check_against_measurements": "This method missed its check: for six elements, differences between mean shifts were 0.32 V off, where 0.25 was allowed and predicting no change gives 0.44. That supports a large change's direction, and not its size. The other quantities are unchecked. No measured shift was compared for Ge. No measured shift was compared for Th.", "limits": "There is no silicon channel, gate metal or fixed charge, and the layer was put at the interface by hand. The potentials have no explicit long-range electrostatics. PET-MAD's energies favour large dipoles more than r²SCAN's do, so it probably exaggerates differences between layers. The slab's free faces can set its gap. The melt's height is fixed by an assumed volume for each oxide, which the added thickness mostly repeats.", "note": "This is one small glass. Its step scatters from glass to glass by 0.6 to 1.2 V, depending on the layer, so only the mean of many is a prediction. A state's shares are as the DFT code divides it among the atoms, and another division would give other shares.", "zero_of_the_shifts": "The blank only adds HfO₂ to HfO₂, which should shift nothing, yet its vacuum step lies 0.26 ± 0.05 V from that of the stack with no layer, for an unknown cause. So the zero of these shifts is unsure by about that much, and those from the blank were mostly more negative than the measured ones. This layer's mean shift is negative from the blank and positive from the stack with no layer, so the calculation doesn't show which way it moves a threshold.", "threshold_shift_of_all_cells_V": {"mean": -0.106, "standard_error": 0.07, "cells": 124, "mean_from_the_stack_with_no_layer": 0.166}, "r2SCAN": {"vacuum_step_hafnia_less_silica_eV": -0.735, "slab_gap_eV": 3.552, "highest_filled_state_shares": {"O": 0.96, "Si": 0.0, "Hf": 0.04, "Th": 0.0, "Ge": 0.0}, "lowest_empty_state_shares": {"O": 0.56, "Si": 0.03, "Hf": 0.13, "Th": 0.01, "Ge": 0.27}, "threshold_shift_V": -0.654, "largest_force_left_eV_per_angstrom": 0.108, "dopants": {"Ge": {"effective_coordination_number": 4.06, "oxygen_bond_angstrom": 1.763, "share_of_its_oxygens_on_Si": 0.32, "share_of_its_oxygens_on_Hf": 0.64}, "Th": {"effective_coordination_number": 6.04, "oxygen_bond_angstrom": 2.371, "share_of_its_oxygens_on_Si": 0.5, "share_of_its_oxygens_on_Hf": 0.42}}, "Si_O_Si_bridges": 42, "oxygens_on_one_Si": 13, "O_O_bonds": 0}, "structure_from_the_learned_potentials": {"cell_angstrom": [10.5, 10.5, 29.0], "elements": "O O O Si O O Si Si O O O O O O Si O O Si Si O O O Si O O Si Si Si Si O O O Si Si O O O O O O O O O Si O Si O O O O O O Si Si Si O Si O Si O Si O O Si O Si Si O O O O O O O Hf O O O Hf O O O Hf O O O O Hf Hf Hf O Hf Hf Hf O Hf Hf O Hf O Hf Hf O O O Hf Hf O O O O O Hf O O O Hf O O O Hf Hf O Hf O Hf Hf O O O O O O O O O Hf O O O O O O O Th O O O Ge O O O O Ge Ge O O O Ge O O O Ge Ge O O Th O", "tags": "001010111011001110000110000011110101011110001100110011000111111100001100212122211211121222112121112111212212211112122212222121111112221122221212111111111111111111111111", "positions_angstrom": [[1.993, 1.491, 8.808], [4.124, 2.274, 7.411], [0.77, 5.108, 15.691], [9.264, 4.665, 5.886], [8.64, 9.083, 10.103], [5.684, 2.677, 5.379], [4.741, 9.846, 9.435], [3.909, 3.516, 12.652], [8.386, 1.095, 10.268], [8.797, 4.752, 7.441], [7.213, 7.245, 11.382], [0.691, 5.803, 9.849], [2.145, 7.383, 7.871], [10.11, 0.345, 8.563], [5.078, 4.396, 10.103], [0.114, 3.334, 11.27], [9.102, 5.532, 11.471], [0.971, 0.713, 7.8], [4.201, 2.12, 5.805], [4.209, 0.537, 5.443], [8.827, 8.846, 5.896], [3.721, 3.685, 9.466], [8.695, 10.413, 9.17], [0.707, 1.694, 6.518], [6.186, 9.282, 5.876], [2.077, 8.446, 6.638], [9.853, 7.606, 6.206], [4.667, 9.713, 6.264], [3.773, 0.598, 11.722], [4.765, 7.361, 13.002], [7.939, 2.851, 12.322], [6.442, 4.35, 9.17], [0.854, 7.152, 8.836], [8.232, 6.51, 12.387], [7.365, 2.613, 7.51], [5.217, 3.574, 11.532], [4.688, 10.034, 7.852], [3.575, 8.799, 9.756], [2.623, 7.362, 11.618], [0.98, 8.403, 9.92], [2.322, 1.648, 15.929], [10.065, 7.369, 7.832], [2.804, 2.816, 5.232], [7.881, 3.848, 8.428], [4.403, 0.729, 10.228], [8.838, 9.269, 13.426], [1.689, 9.894, 7.243], [1.978, 3.761, 7.509], [7.405, 5.549, 13.514], [4.744, 5.953, 10.53], [3.549, 8.567, 5.963], [7.71, 10.076, 7.899], [2.332, 8.698, 10.772], [0.129, 5.022, 11.213], [2.926, 2.761, 8.378], [8.186, 3.61, 5.213], [1.425, 3.113, 6.124], [6.092, 9.287, 10.112], [7.32, 8.823, 11.024], [2.529, 3.517, 14.075], [3.973, 6.483, 11.908], [0.822, 5.388, 12.668], [10.097, 10.187, 13.067], [7.124, 6.024, 15.183], [9.304, 6.249, 5.47], [7.235, 2.443, 5.888], [7.643, 9.903, 6.289], [7.726, 0.898, 5.597], [8.915, 3.592, 9.574], [3.435, 5.059, 12.492], [0.268, 4.088, 5.553], [0.856, 7.983, 5.655], [8.355, 4.79, 23.734], [9.736, 8.188, 20.075], [1.811, 3.037, 23.358], [2.674, 10.006, 14.567], [8.353, 1.29, 23.73], [0.34, 10.038, 21.973], [9.726, 8.287, 22.259], [4.248, 1.321, 20.055], [9.014, 9.016, 17.836], [0.338, 3.039, 21.971], [5.593, 8.534, 18.62], [8.64, 5.877, 15.734], [6.529, 10.486, 19.139], [3.062, 10.045, 21.775], [4.16, 8.76, 19.942], [1.812, 10.038, 23.36], [1.812, 6.536, 23.354], [7.062, 6.538, 23.362], [10.425, 2.957, 14.047], [3.108, 3.055, 19.641], [4.478, 8.29, 22.256], [2.772, 10.377, 19.756], [3.106, 8.29, 23.726], [8.387, 10.017, 19.545], [8.443, 6.381, 19.694], [9.436, 1.214, 20.023], [7.059, 3.037, 23.359], [7.149, 5.353, 18.716], [10.461, 2.978, 19.544], [2.067, 10.039, 16.466], [0.663, 1.289, 23.786], [9.605, 4.691, 20.192], [3.106, 4.787, 23.725], [9.726, 1.288, 22.259], [3.747, 2.949, 15.777], [5.915, 8.292, 23.787], [5.588, 3.037, 21.968], [1.596, 1.614, 19.905], [1.511, 3.934, 18.876], [1.304, 9.694, 18.584], [5.351, 1.014, 17.756], [3.064, 6.54, 21.77], [8.523, 0.786, 17.33], [5.59, 6.54, 21.972], [4.473, 1.287, 22.259], [0.665, 4.791, 23.784], [6.686, 2.776, 17.85], [8.314, 10.038, 21.775], [7.061, 10.038, 23.359], [9.724, 4.788, 22.259], [8.356, 8.288, 23.732], [5.444, 4.638, 18.112], [0.665, 8.285, 23.785], [0.389, 7.965, 18.282], [6.897, 3.466, 13.859], [4.93, 6.701, 17.958], [4.514, 4.542, 19.888], [3.509, 0.109, 17.854], [5.149, 1.524, 15.847], [8.312, 6.538, 21.776], [0.34, 6.537, 21.965], [5.914, 4.788, 23.783], [7.219, 8.042, 19.609], [9.492, 3.491, 17.485], [4.477, 4.788, 22.254], [5.912, 1.287, 23.785], [3.059, 3.034, 21.772], [3.105, 1.29, 23.734], [8.382, 9.536, 14.975], [8.31, 3.042, 21.775], [2.008, 6.828, 18.164], [5.592, 10.039, 21.966], [4.948, 9.026, 14.55], [3.152, 2.07, 12.172], [2.376, 10.142, 11.612], [6.438, 7.425, 15.275], [3.339, 6.64, 17.09], [6.323, 4.699, 15.636], [7.513, 9.568, 12.479], [5.66, 9.592, 16.898], [9.796, 6.208, 18.069], [8.976, 2.596, 10.976], [8.118, 2.422, 16.908], [3.723, 4.98, 16.599], [3.333, 8.104, 16.123], [7.955, 2.558, 15.198], [9.846, 5.117, 16.713], [4.9, 3.185, 13.929], [4.765, 10.498, 12.807], [4.16, 2.851, 17.859], [0.944, 4.346, 14.077], [9.431, 9.898, 16.343], [9.06, 7.635, 13.209], [0.441, 8.62, 16.362], [1.175, 1.126, 13.782], [0.234, 0.485, 15.835]]}, "structure_after_r2SCAN": {"cell_angstrom": [10.5, 10.5, 29.0], "elements": "O O O Si O O Si Si O O O O O O Si O O Si Si O O O Si O O Si Si Si Si O O O Si Si O O O O O O O O O Si O Si O O O O O O Si Si Si O Si O Si O Si O O Si O Si Si O O O O O O O Hf O O O Hf O O O Hf O O O O Hf Hf Hf O Hf Hf Hf O Hf Hf O Hf O Hf Hf O O O Hf Hf O O O O O Hf O O O Hf O O O Hf Hf O Hf O Hf Hf O O O O O O O O O Hf O O O O O O O Th O O O Ge O O O O Ge Ge O O O Ge O O O Ge Ge O O Th O", "tags": "001010111011001110000110000011110101011110001100110011000111111100001100212122211211121222112121112111212212211112122212222121111112221122221212111111111111111111111111", "positions_angstrom": [[1.993, 1.491, 8.808], [4.124, 2.274, 7.411], [0.995, 4.816, 15.499], [9.264, 4.665, 5.886], [8.693, 8.949, 10.0], [5.684, 2.677, 5.379], [4.805, 9.722, 9.403], [4.036, 3.422, 12.627], [8.414, 0.962, 10.297], [8.797, 4.752, 7.441], [7.35, 6.998, 11.19], [0.76, 5.74, 9.753], [2.145, 7.383, 7.871], [10.11, 0.345, 8.563], [5.108, 4.365, 10.068], [0.268, 3.168, 11.051], [9.24, 5.287, 11.384], [0.971, 0.713, 7.8], [4.201, 2.12, 5.805], [4.209, 0.537, 5.443], [8.827, 8.846, 5.896], [3.73, 3.668, 9.462], [8.717, 10.338, 9.159], [0.707, 1.694, 6.518], [6.186, 9.282, 5.876], [2.077, 8.446, 6.638], [9.853, 7.606, 6.206], [4.667, 9.713, 6.264], [3.934, 0.54, 11.657], [4.994, 7.382, 12.834], [8.092, 2.729, 12.237], [6.472, 4.383, 9.142], [0.854, 7.152, 8.836], [8.333, 6.273, 12.241], [7.365, 2.613, 7.51], [5.304, 3.52, 11.461], [4.688, 10.034, 7.852], [3.62, 8.696, 9.72], [2.712, 7.29, 11.654], [1.023, 8.342, 9.971], [2.452, 1.336, 15.709], [10.065, 7.369, 7.832], [2.804, 2.816, 5.232], [7.881, 3.848, 8.428], [4.549, 0.626, 10.166], [8.96, 9.016, 13.249], [1.689, 9.894, 7.243], [1.978, 3.761, 7.509], [7.501, 5.334, 13.361], [4.742, 5.908, 10.474], [3.549, 8.567, 5.963], [7.71, 10.076, 7.899], [2.415, 8.606, 10.78], [0.27, 4.85, 11.069], [2.926, 2.761, 8.378], [8.186, 3.61, 5.213], [1.425, 3.113, 6.124], [6.136, 9.065, 10.024], [7.383, 8.592, 10.901], [2.725, 3.306, 13.932], [4.094, 6.437, 11.902], [1.047, 5.16, 12.483], [10.205, 9.933, 12.852], [7.338, 5.779, 15.037], [9.304, 6.249, 5.47], [7.235, 2.443, 5.888], [7.643, 9.903, 6.289], [7.726, 0.898, 5.597], [8.936, 3.465, 9.503], [3.702, 5.033, 12.632], [0.268, 4.088, 5.553], [0.856, 7.983, 5.655], [8.648, 4.367, 23.473], [10.024, 7.764, 19.823], [2.104, 2.614, 23.097], [2.855, 9.708, 14.364], [8.646, 0.868, 23.469], [0.632, 9.615, 21.712], [10.018, 7.864, 21.998], [4.532, 0.918, 19.765], [9.226, 8.587, 17.61], [0.63, 2.616, 21.71], [5.896, 8.131, 18.411], [8.893, 5.55, 15.466], [6.8, 10.097, 18.947], [3.355, 9.622, 21.514], [4.434, 8.36, 19.676], [2.104, 9.615, 23.099], [2.104, 6.114, 23.093], [7.355, 6.115, 23.101], [10.611, 2.716, 13.832], [3.365, 2.667, 19.403], [4.77, 7.867, 21.996], [3.018, 9.975, 19.501], [3.398, 7.867, 23.465], [8.654, 9.618, 19.318], [8.714, 5.979, 19.455], [9.728, 0.802, 19.781], [7.351, 2.614, 23.098], [7.408, 4.987, 18.459], [10.722, 2.571, 19.305], [2.26, 9.678, 16.244], [0.956, 0.866, 23.525], [9.873, 4.281, 19.936], [3.399, 4.364, 23.464], [10.018, 0.865, 21.998], [3.924, 2.568, 15.612], [6.207, 7.869, 23.526], [5.88, 2.614, 21.708], [1.877, 1.205, 19.669], [1.768, 3.523, 18.625], [1.542, 9.282, 18.361], [5.577, 0.644, 17.614], [3.357, 6.117, 21.51], [8.781, 0.4, 17.155], [5.883, 6.117, 21.711], [4.766, 0.864, 21.998], [0.957, 4.368, 23.523], [6.918, 2.384, 17.638], [8.606, 9.616, 21.514], [7.354, 9.615, 23.098], [10.016, 4.366, 21.998], [8.649, 7.865, 23.471], [5.697, 4.286, 17.868], [0.958, 7.862, 23.524], [0.642, 7.555, 18.031], [7.051, 3.224, 13.785], [5.187, 6.337, 17.71], [4.779, 4.148, 19.662], [3.706, -0.226, 17.606], [5.286, 1.082, 15.651], [8.605, 6.115, 21.515], [0.633, 6.115, 21.704], [6.206, 4.365, 23.522], [7.497, 7.65, 19.425], [9.725, 3.109, 17.232], [4.769, 4.365, 21.994], [6.204, 0.865, 23.524], [3.352, 2.611, 21.511], [3.397, 0.867, 23.474], [8.531, 9.26, 14.802], [8.602, 2.619, 21.514], [2.275, 6.455, 17.895], [5.885, 9.616, 21.705], [5.221, 8.943, 14.451], [3.281, 1.998, 12.034], [2.518, 10.075, 11.569], [6.652, 7.169, 15.165], [3.608, 6.302, 16.818], [6.592, 4.424, 15.538], [7.577, 9.296, 12.38], [5.918, 9.268, 16.744], [10.039, 5.814, 17.832], [9.1, 2.47, 10.885], [8.353, 2.022, 16.709], [3.97, 4.63, 16.353], [3.591, 7.807, 15.91], [8.116, 2.167, 15.012], [10.048, 4.743, 16.473], [5.075, 2.924, 13.825], [4.942, 10.48, 12.734], [4.406, 2.505, 17.63], [1.132, 4.1, 13.879], [9.638, 9.507, 16.147], [9.195, 7.394, 13.027], [0.648, 8.243, 16.12], [1.318, 0.821, 13.616], [0.418, 0.114, 15.627]]}, "run_times": ["melt and quench of 2 cells with the learned potential PET-MAD, 64 runs (168 atoms): 2,076 to 5,942 s each on 4 vCPUs (AMD EPYC, Intel Xeon).", "r²SCAN relaxation, 127 runs (168 atoms): 163 to 1,431 s each on 16 vCPUs (AMD EPYC, Intel Xeon).", "HSE06 single point, 4 runs (168 atoms): 518 to 877 s each on 16 vCPUs (AMD EPYC, Intel Xeon)."]}